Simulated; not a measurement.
{"formula": "BaSb2O6", "space_group": "P-31m", "property": "point defect", "of": {"defect": "Ba vacancy"}, "method": {"name": "r²SCAN supercell at one k-point, searched from several starting structures in PBEsol, corrected for its size, and set against HSE06's band edges", "program": "VASP 6.6.1, with our DFT code for the band edges and the permittivity, and pydefect 0.10.1 for the correction", "known_error": "This sort of defect wasn't checked systematically, but donors' levels deeper than 0.1 eV were 0.4 eV from measured ones on average, and anion vacancies' 0.6 eV; formation energies were 0.5 eV off for Schottky and Frenkel pairs, nearly all in halides, and a like calculation of neutral oxygen vacancies was 0.8 eV off."}, "notes": ["Charges from +4 to −2 were calculated, in a supercell of 72 atoms whose images lie 10.6 Å apart. There, at one mean-value k-point, away from Γ, VASP relaxed 33 defect structures with PBEsol, and then, with r²SCAN, the best at each charge that the defect held. A relaxation stops, often at its first step in the second functional, once it is predicted to gain under 4 meV more in the first or 8 meV in the second, and that gain is counted. One that runs out of steps may have up to 50 meV left. The size correction (after Kumagai and Oba) uses a static permittivity of 7.7 to 10.1 by axis.", "At a charge of 0 or above, the vacancy's holes can bond the anions around it in many ways. So further starting structures brought those anions together, or moved one towards the empty site. The most promising new structures, if any, were also relaxed in r²SCAN, and count where it finds them clearly lower. A still lower one isn't ruled out.", "Only the nearest neighbours are listed, so longer bonds may be left out.", "The remaining notes are on the crystal's structure and ground state.", "The gap in r²SCAN is typically 20 to 30% too narrow, by our tests."], "caution": "Some of these results are doubtful; see the notes after them.", "structure": {"cell": {"a": 5.323, "c": 5.808}, "sites": [["Ba", "1a", 0, 0, 0], ["Sb", "2d", "1/3", "2/3", 0.5], ["O", "6k", 0.3851, 0, 0.6928]], "relaxed_in": "r²SCAN", "starting_structure": "a measured one from the Crystallography Open Database"}, "values": {"stable_charges": null, "transition_levels": null, "formation_energy_with_fermi_level_at_valence_band_top_eV": null, "formation_energy_with_fermi_level_in_mid_gap_eV": null}, "ground_state": {"method": "r²SCAN", "program": "our DFT code", "energy_above_hull_meV_per_atom": 0, "magnetic_order": "none"}, "notes_on_the_results": {"notes": ["The band edges are HSE06's, by our DFT code, 4.8 eV apart. Aligned by the mean electrostatic potential, HSE06's valence-band top lies 0.80 eV below r²SCAN's, and its conduction-band bottom 0.31 eV above r²SCAN's, whose gap is 3.72 eV with the supercell's settings. These values leave out spin–orbit coupling, which hardly changes the ground state's gap. Unless it is said below, a deep level stays put while those edges move, so its depth changes by that edge's shift.", "The defect's levels aren't settled, since at a charge of +2 a run didn't finish or didn't settle.", "The study goes on without counting those runs of the defect, so none of the numbers below is settled. That leaves no calculated state at a charge of +2, though one there may be stable. It may lie far lower, so any formation energy below may be far too high, and any charge beyond those that were calculated is a guess. As the Fermi level rises through the gap, the defect's charge goes from +3 to +1, then −1, then −2. (+3/+1) isn't settled: at a charge of +2, a state that holds its electron may be missing. Whatever that state's energy, the charges +3 and +1 cross 1.05 eV above the valence-band top and 3.78 eV below the conduction-band bottom. The charge of +1 may not be stable at all, since the state at a charge of +2 may lie lower. (+1/−1) isn't settled: at a charge of 0, a further hole may well be held like the one before it, but this method can't show by how much. The charge of +1 may not be stable at all, since the state at a charge of 0 may lie lower. (−1/−2) lies 2.01 eV above the valence-band top and 2.82 eV below the conduction-band bottom: its hole traps itself on a pair of O that were 2.56 Å apart. That comes from the closed shell's own orbital, counted from the band edge, which avoids the self-interaction that spreads such a carrier. This level moves with that edge, so HSE06's shift is no part of its depth.", "At a charge of −2, its 6 nearest O (at first 2.72 Å away) move about 0.05 Å outwards. At a charge of +1, with one unpaired electron and 74% of the atoms' spin on one O, one O atom nearby moves 4.4 Å, into the empty site, and then has 1 O at 1.35 Å. At a charge of +3, with one unpaired electron and 88% of the atoms' spin on two O, one O atom nearby moves 4.2 Å, into the empty site, and then has 1 O at 1.25 Å. At a charge of −1 the defect has the trapped hole. It is shared by two O, which close from 2.56 to 2.26 Å and hold 57% and 37% of its orbital. Another bond of 3.04 Å, between two Sb, lengthens by 0.28 Å.", "Formation energy, not settled: 3.08 eV with the Fermi level in mid-gap (1.45 eV at the valence-band top and −1.74 eV at the conduction-band bottom), under the conditions of growth that favour the defect most, with a chemical potential, counted from the element at 0 K, of −7.49 eV for Ba, in equilibrium with O₂ gas at 1000 K and 1 bar and solid SbO₂ from the Materials Project. Under the conditions that favour it least, it costs 3.48 eV more. Where the energy is below zero, the defect would form until it had moved the Fermi level.", "At a charge of −1 the defect can capture an electron from the conduction-band bottom, which frees 2.82 eV. Its luminescence isn't settled, since its levels aren't, so these numbers are only for information. The atoms then move, by 3.2 amu^½ Å in mass-weighted distance, and give 1.60 eV to phonons, so the emission peaks at 1.21 eV. Of that relaxation, 0.33 eV is the correction for the cell's size, mostly for the ions' polarisation beyond it. The motion and its forces are only those within the cell. By the forces that set off that motion, the phonons' mean energy is 59 meV, and so the Huang–Rhys factor is 27. That makes the band 0.72 eV wide at half its height in the cold, and 0.80 eV at 300 K. The two states' parabolas cross 0.23 eV up, which is the classical barrier to capture without light. Any error in HSE06's gap passes into these energies.", "These further numbers aren't settled. A state at a charge of +4 isn't counted, since this method can't put a further, loosely held hole on the same footing as the trapped first one. If it is counted, then by r²SCAN's own states, at +4, +3, +1, 0, −1 and −2, without the trapped one, (+4/+3) lies 0.04 eV above the valence-band top, the metastable (0/−1) lies 1.31 eV above the valence-band top and (+1/−2) lies 1.45 eV above the valence-band top. A carrier in a wide orbital is counted from its band edge there, and moves with it from r²SCAN to HSE06. The energy of so spread a hole depends on the cell. At its one k-point, the perfect crystal's highest filled level lies 0.05 eV below the valence-band top.", "The remaining notes are on the crystal's structure and ground state.", "Learned potentials relaxed some other structures of this formula and put them higher, and DFT didn't calculate them, so one may still be lower."]}, "run_times": {"this_property": ["Our DFT code, r²SCAN single point (9 atoms, 81 k-points): 6 s on 4 vCPUs (AMD EPYC).", "Our DFT code, HSE06 single point with band energies (9 atoms, 4×4×4 k-mesh, bands at 2 k-points): 26 s on 16 vCPUs (AMD EPYC).", "Our DFT code, r²SCAN single point with band energies (9 atoms, 180 k-points, bands at 4 k-points): 10 s on 4 vCPUs (AMD EPYC).", "Our DFT code, r²SCAN DFPT Γ-point phonons, permittivity and Born charges with their ground state (9 atoms, 81 k-points, further k-points of its own for the field's response): 18 s on 16 vCPUs (AMD EPYC).", "pydefect, finite-size charge corrections, 40 runs: 2 to 4 s each on 4 vCPUs, summing to 1.9 min.", "Its runs, timed or not, include those on the perfect crystal, and any on an element, but not those behind its hull of competing phases."]}}